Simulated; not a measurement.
{"property": "capture of carriers at a defect's level", "host": "Hf₀.₅Zr₀.₅O₂ in hafnia's polar orthorhombic form, with Hf and Zr in alternate (001) planes", "formula": "HfZrO4", "space_group": "Pc", "defect": "N on a site of O next to Ta on a site of Hf", "symbol": "N_O–Ta_Hf", "level": "(+1/0)", "lies_on": "site 2 of O's 4 kinds (2 Hf and 1 Zr at a mean 2.11 Å in the crystal)", "method": "Every value is calculated by DFT, and not measured, in our plane-wave PAW DFT code. Each is under its method's name: the screened hybrid HSE06; DD-r²SCAN, which is r²SCAN with a share of 1/ε∞ = 0.205 of unscreened exact exchange; the middle-range hybrid HISS; or plain r²SCAN, whose gap is too narrow. The cell has 144 sites, on r²SCAN's lattice, with one mean-value k-point and smooth cutoffs centred on 510 eV (HSE06 and HISS) and 540 eV (DD-r²SCAN and r²SCAN). Each charge's start came from a search of many sites, shapes and spins in r²SCAN and HSE06, on an earlier build. HSE06 relaxed those starts. To find two states that a downhill path joins, one charge's structure is then given the other charge and relaxed. Each method relaxed both states at those spins, and followed each along the line through the minima, with closed shells kept unpolarised. Lower electronic states were searched for at both minima's structures, and not at the other points. The points take a looser SCF tolerance than the default, which moved a test's energy by under 0.2 meV. Where the carrier leaves its orbital on the defect, the difference of the two curves is extended as a straight line. Levels have Kumagai and Oba's correction (Phys. Rev. B 89, 195205), and count from that method's own band edges. The ions beyond the cell are added, as a second vibration that a point charge displaces, to the relaxation energies, Huang–Rhys factors, light, barriers and cross-sections. Cross-sections follow Alkauskas, Yan and Van de Walle (Phys. Rev. B 90, 075202), on each method's anharmonic curves. All take HSE06's electron–phonon coupling with the bands within 26 meV of the edge, uncorrected for the cell's charge, and a point charge's Sommerfeld factor at HSE06's harmonic mean mass. That analysis is by our own code. There is no spin–orbit coupling, dispersion term, vibrational entropy or narrowing of the gap by vibrations.", "lab_check": {"result": "This kind missed most of the marks that were set before it was compared with measurements. Only its levels passed. The figures are HSE06's, mostly for Si, Ge and GaN, and no gate oxide or silicon nitride was checked.", "levels": "Passed in HSE06 and DD-r²SCAN, and missed in the other two. 55 of 57 were found, and missed by 0.13 eV on average (10% of the gap), and by up to 0.67. DD-r²SCAN's missed by 0.13, HISS's by 0.18 and r²SCAN's by 0.28. Differences within a host missed by 0.14 eV, which is 90% of their mean size, though those over 0.2 eV had the right sign in 93% of pairs. The only three in oxides (Ga₂O₃ and ZnO) were all about 0.4 eV too shallow (34 to 71% of their depth). HSE06's gaps of GaN and AlN are 8% too narrow, and the other hybrids' 5 to 16% too wide. Oxides' gaps may be further off.", "relaxation_energies": "Missed. 20 were too large by 0.17 eV on average (53% of the measured mean), as an offset and not a factor, and the other hybrids' were larger still. In GaN about 0.07 eV of that comes from how the measured ones are defined. Changes within a host were good to 28%, and those over 0.1 eV had the right sign in 96% of pairs. Ten phonon energies were 37% too low, largely as they leave out the ions beyond the cell.", "light": "Missed. All 16 energies were too low, by 0.45 eV on average (17%; DD-r²SCAN's missed by 12% and HISS's by 11%) and by up to 1.3 in ZnO, though changes over 0.2 eV within a host all had the right sign. Ten widths in GaN were within 11% on average, but their order was unreliable.", "cross_sections": "Missed badly. 30 of 44 got a value. The 16 that release under three times their relaxation energy were off by a median factor of 10, and by up to 10⁵. The other 14 were off by a median factor of about 6,000, and by up to 10¹⁰ or more, nearly all too low, as were all 7 at attractive centres.", "barriers": "Missed. The cross-sections' own had a value for only 11, which missed by 0.02 eV on average, or as much as their size. Of the 16 classical barriers on the curves, 8 were under 0.1 eV, and the rest were 0.12 to 2.3 eV. So a high barrier or a small cross-section here doesn't show that the real capture is slow."}, "known_error": "A random sample, of 69 levels of 25 defects, was repeated in HSE06 in a cell about twice as large, at one k-point. In gaps over 2 eV the levels moved by 0.3% of the gap on average, the relaxation energies by 1.5% of their mean and the barriers by 5% of theirs. In narrower gaps those were 1.3%, 7% and 27%, the last mostly in a few cases. Cross-sections typically moved under twofold, but at worst by over 10⁵ (in Ge). By the later, fuller set of those repeats, about one in nine distances between the minima, and one in seven Huang–Rhys factors, moved by 10% or more. Searching 26 crossings in all coordinates changed their barriers by about 20% of their mean, and lowered 5 by over 0.1 eV. In a small cell, VASP's HSE06 repeated 172 sums of the two relaxation energies to 0.3% of their mean in the wider gaps, and to 0.5% in the narrower. In one more it ended in another electronic state, and was 55% higher. A barrier that rests on an extended curve is rough. Searching 61 defects again, with three times the random moves, found a lower state at 7 of their 183 stable charges (4%).", "definitions": "Q is the mass-weighted distance along the straight line from the higher charge's minimum (x = 0) to the lower's (x = 1). A charge's relaxation energy is its energy at the other's structure above its own minimum. Its phonon energy is from the cell's curvature along Q about that minimum, and its Huang–Rhys factor counts the phonons in its relaxation. A barrier on the curves is the least classical energy at which the two states meet, with the carrier at its band's edge. Tunnelling or a crossing off the line can make a real activation energy far lower, and a repulsive centre's field adds to it. Marcus's is (released − λ)²/4λ, for the mean relaxation energy λ, where the two are within twofold. A capture is inverted if it releases more than the final charge's relaxation energy. Light's energies are vertical ones, between the level and that band's edge. They're given where they lie in the gap and both charges keep the carrier on the defect, and don't show that it glows. A width is at half height, for a Gaussian. It takes one vibration along the line for all those in the cell, and so is narrower than they would give wherever soft and stiff ones both take part. A cross-section is for direct capture by many phonons alone, into one final structure, and is the coefficient over √(3kT/m), with the density-of-states mass. It leaves out capture through excited or hydrogen-like states, other vibrations, Auger capture and light, so a real one can be far larger. The carrier is taken to be in its band, though many oxides trap holes by themselves. A host's atom between the sites, with an empty site beside it, has sometimes just swung aside by about 1 Å, with its bonds whole. A small v is a vacancy.", "notes_with_values_in_HSE06_unless_they_name_another_method": ["In this host HSE06 traps a hole with no defect, about 0.35 eV from its band's edge. So a defect binds one only by as much as its level is deeper than that.", "Some of these results are doubtful; see the notes after them."], "band_gap_eV": {"HSE06": 5.62, "DD-r²SCAN": 6.33, "HISS": 6.49, "r²SCAN": 4.47}, "level_above_valence_band_eV": {"HSE06": 1.8, "DD-r²SCAN": 2.24, "HISS": 2.46, "r²SCAN": 1.09}, "distance_between_the_minima_u½Å": {"HSE06": 3.0, "DD-r²SCAN": 3.06, "HISS": 3.1, "r²SCAN": 2.86}, "longest_move_of_an_atom_Å": {"HSE06": 0.18, "DD-r²SCAN": 0.18, "HISS": 0.18, "r²SCAN": 0.17}, "part_of_each_relaxation_energy_from_ions_beyond_the_cell_eV": 0.29, "states": [{"charge": 1, "net_spin_μB": 1, "structure_in_HSE06": "One N lies on a 3-fold site of O, with 1 Ta at 2.00 Å, 1 Hf at 2.25 Å, 1 Zr at 2.28 Å and 8 O at 2.63 to 2.88 Å. One Ta lies on a 7-fold site of Hf, with 1 N at 2.00 Å and 6 O at 2.01 to 2.16 Å. Those two atoms are 2.00 Å apart.", "relaxation_energy_eV": {"HSE06": 1.22, "DD-r²SCAN": 1.28, "HISS": 1.38, "r²SCAN": 1.06}, "phonon_energy_meV": {"HSE06": 29, "DD-r²SCAN": 30, "HISS": 31, "r²SCAN": 29}, "Huang_Rhys_factor": {"HSE06": 35.0, "DD-r²SCAN": 37.0, "HISS": 39.0, "r²SCAN": 30.0}}, {"charge": 0, "net_spin_μB": 0, "structure_in_HSE06": "One N lies on a 3-fold site of O, with 1 Ta at 1.86 Å, 1 Hf at 2.18 Å, 1 Zr at 2.19 Å and 4 O at 2.63 to 2.76 Å. One Ta lies on a 7-fold site of Hf, with 1 N at 1.86 Å and 6 O at 2.05 to 2.36 Å. Those two atoms are 1.86 Å apart.", "relaxation_energy_eV": {"HSE06": 1.28, "DD-r²SCAN": 1.33, "HISS": 1.4, "r²SCAN": 1.18}, "phonon_energy_meV": {"HSE06": 32, "DD-r²SCAN": 32, "HISS": 33, "r²SCAN": 31}, "Huang_Rhys_factor": {"HSE06": 35.0, "DD-r²SCAN": 36.0, "HISS": 38.0, "r²SCAN": 32.0}}], "electron_capture": {"reaction": "N_O–Ta_Hf(+1) + e⁻ → N_O–Ta_Hf(0)", "centre": "attractive", "energy_released_eV": {"HSE06": 3.82, "DD-r²SCAN": 4.09, "HISS": 4.03, "r²SCAN": 3.38}, "Marcus's_barrier_eV": {"HSE06": 1.32, "DD-r²SCAN": 1.48, "HISS": 1.26, "r²SCAN": 1.14}, "emitted_light_eV": {"HSE06": 2.53, "DD-r²SCAN": 2.76, "HISS": 2.63, "r²SCAN": 2.2}, "its_width_at_0_K_eV": {"HSE06": 0.54, "DD-r²SCAN": 0.55, "HISS": 0.56, "r²SCAN": 0.53}, "absorbed_light_that_frees_the_carrier_eV": {"HSE06": 5.04, "DD-r²SCAN": 5.37, "HISS": 5.41, "r²SCAN": 4.44}, "doubts_on_the_cross_section": "An attractive centre often captures much faster through its hydrogen-like states.", "direct_multiphonon_cross_section_at_300_K_cm²": {"HSE06": "under 1e-24", "DD-r²SCAN": "under 1e-24", "HISS": "under 1e-24", "r²SCAN": "under 1e-24"}, "in_HSE06": {"coupling_eV_per_u½Å": 0.0039, "coupling_taken_at": "N_O–Ta_Hf(0)", "Sommerfeld_factor_at_300_K": 9.2}}, "hole_capture": {"reaction": "N_O–Ta_Hf(0) + h⁺ → N_O–Ta_Hf(+1)", "centre": "neutral", "energy_released_eV": {"HSE06": 1.8, "DD-r²SCAN": 2.24, "HISS": 2.46, "r²SCAN": 1.09}, "barrier_on_the_curves_eV": {"HSE06": 0.08, "r²SCAN": 0.0}, "Marcus's_barrier_eV": {"HSE06": 0.06, "DD-r²SCAN": 0.17, "HISS": 0.21, "r²SCAN": 0.0}, "emitted_light_eV": {"HSE06": 0.58, "DD-r²SCAN": 0.96, "HISS": 1.08}, "its_width_at_0_K_eV": {"DD-r²SCAN": 0.53, "HISS": 0.56}, "absorbed_light_that_frees_the_carrier_eV": {"HSE06": 3.08, "DD-r²SCAN": 3.57, "HISS": 3.86, "r²SCAN": 2.26}, "doubts_on_the_cross_section": "A value over 1.7e-14 cm² passes what s-wave scattering allows at 300 K, so it only shows that the capture is very fast.", "direct_multiphonon_cross_section_at_300_K_cm²": {"HSE06": 3.6e-15, "DD-r²SCAN": 1.6e-16, "HISS": 7.2e-17, "r²SCAN": 2.7e-14}, "its_range_among_the_hybrids_in_decades": 1.7, "in_HSE06": {"coupling_eV_per_u½Å": 0.031, "coupling_taken_at": "N_O–Ta_Hf(+1)", "Sommerfeld_factor_at_300_K": 1.0, "coefficient_at_300_K_cm³_per_s": 2.7e-08, "cross_section_cm²": {"150 K": 3e-15, "450 K": 4.5e-15}, "its_activation_energy_near_300_K_eV": 0.01}}, "agreement_between_methods": {"the_level_lies": {"in the gap's lower half": "HSE06, DD-r²SCAN, HISS and r²SCAN"}, "the_lower_barrier_on_the_curves_is": {"the hole's": "HSE06, DD-r²SCAN, HISS and r²SCAN"}, "the_electron's_capture_is": {"inverted": "HSE06, DD-r²SCAN, HISS and r²SCAN"}, "the_hole's_capture_is": {"inverted": "HSE06, DD-r²SCAN, HISS and r²SCAN"}, "range_of_λ_among_the_hybrids_as_percent_of_its_mean": 11}, "atoms_in_HSE06": {"orbital_that_takes_the_carrier": "By Löwdin's projections at x = 0.5 and one k-point, which can make like atoms differ, it has 60% on N1 (mostly p) and 10% on Ta1 (mostly d), and 1% on the half of the atoms that is furthest from the defect.", "bonds_and_near_distances_that_change_most_Å_from_+1_to_0": ["O6–Ta1 2.163 → 2.355", "N1–Ta1 2.002 → 1.855", "O5–Ta1 2.151 → 2.287", "Zr1–N1 2.278 → 2.188", "Hf2–O5 2.182 → 2.104", "Hf1–N1 2.252 → 2.178"], "columns": "atom | place at x = 0, in Å from the defect's middle | move to x = 1, in Å | moments at x = 0 and 1, in μB | Bader charges likewise", "nearest_atoms": ["N1 | -0.45 0.82 -0.35 | -0.02 0.01 -0.02 | 0.72 0.00 | -1.23 -1.61", "Ta1 | 0.45 -0.82 0.35 | -0.06 0.16 -0.03 | 0.03 0.00 | 3.05 2.94", "O2 | -0.88 -1.73 1.58 | -0.03 0.03 -0.02 | 0.00 0.00 | -1.35 -1.37", "O3 | 0.90 0.23 2.06 | 0.01 -0.01 0.03 | 0.02 0.00 | -1.34 -1.35", "O4 | 2.11 0.22 -0.32 | 0.05 0.02 -0.01 | 0.03 0.00 | -1.34 -1.36", "O5 | -1.11 -1.66 -0.88 | -0.08 -0.11 -0.04 | 0.04 0.00 | -1.35 -1.37", "O6 | 1.69 -2.09 1.59 | 0.01 -0.04 0.03 | 0.00 0.00 | -1.37 -1.38", "Hf1 | -2.24 1.98 0.37 | 0.04 -0.04 -0.02 | 0.02 0.00 | 2.76 2.75", "Zr1 | 0.10 1.96 -2.25 | -0.01 -0.04 0.06 | 0.02 0.00 | 2.71 2.71", "O7 | -1.17 3.29 -0.92 | 0.00 0.02 0.01 | 0.01 0.00 | -1.39 -1.39", "O8 | -3.08 0.29 -0.39 | -0.06 -0.01 0.00 | 0.04 0.00 | -1.36 -1.38", "Hf2 | -2.21 -3.10 0.35 | -0.01 -0.01 0.00 | 0.00 0.00 | 2.78 2.78"]}, "curves_in_HSE06": {"columns": "x | Q in u½Å | the cell's energy in eV above its own minimum, of N_O–Ta_Hf(+1) | of N_O–Ta_Hf(0). Brackets mark a point that the curve leaves out, as one charge's electrons are changing their state there or before it, and a dash one that wasn't obtained.", "points": ["-1.64 | -4.92 | 2.614 | 6.334", "-1.21 | -3.65 | 1.408 | 4.540", "-0.80 | -2.40 | 0.603 | 3.067", "-0.39 | -1.16 | 0.140 | 1.870", "0.00 | 0.00 | 0.000 | 0.997", "0.25 | 0.75 | 0.058 | 0.571", "0.50 | 1.50 | 0.234 | 0.259", "0.75 | 2.25 | 0.525 | 0.066", "1.00 | 3.00 | 0.932 | 0.000", "1.37 | 4.10 | 1.718 | 0.149", "1.73 | 5.20 | (2.477) | 0.612", "2.09 | 6.28 | – | 1.414", "2.46 | 7.39 | – | 2.617"]}, "host_crystal": {"primitive_cell_Å": ["0.0000 5.0511 0.0000", "-0.0077 0.0000 5.0781", "5.2654 0.0000 -0.0080"], "supercell_matrix": [[-2, 1, -1], [1, -2, -1], [-1, -2, 1]], "nearest_image_Å": 12.5, "means_over_directions_in_r²SCAN": {"optical_permittivity": 4.88, "static_permittivity": 23.6, "mean_longitudinal_optical_phonon_meV": 83}, "masses_of_one_band_and_valley_in_HSE06": {"electron": {"density_of_states": 1.8, "harmonic_mean": 1.8}, "hole": {"density_of_states": 2.5, "harmonic_mean": 1.7}}}, "notes_on_the_results": {"notes_with_values_in_HSE06_unless_they_name_another_method": ["N_O–Ta_Hf(+1) is never the lowest charge (a negative U), by at least 0.03 eV: +2 and 0 are equal at 1.64 eV from the valence band's edge, though their lowest states and its own aren't all on one kind of site.", "This N_O–Ta_Hf(0) lies 0.20 eV above the lowest that was found at that charge, which lies on site 3 of O's 4 kinds (2 Hf and 2 Zr at a mean 2.19 Å in the crystal). The level between the two charges' lowest states, which needs a change of site, is at 1.60 eV from the valence band's edge."]}, "run_times": ["HSE06 relaxation and search for lower electronic states in our DFT code, 4 runs (144 atoms): 33 to 49 s each on one H100.", "HSE06 in our DFT code: both charges' relaxations, the points of both curves, and the searches for lower electronic states (144 atoms): 320 s on one H100.", "HSE06 relaxation of the perfect supercell, and band edges in the primitive cell, in our DFT code (144 atoms): 24 s on one H200.", "HSE06 electron–phonon couplings with the band edges in our DFT code (144 atoms): 142 s on one H100.", "DD-r²SCAN in our DFT code: both charges' relaxations, the points of both curves, and the searches for lower electronic states (144 atoms): 281 s on one H100.", "DD-r²SCAN relaxation of the perfect supercell, and band edges in the primitive cell, in our DFT code (144 atoms): 24 s on one H200.", "HISS in our DFT code: both charges' relaxations, the points of both curves, and the searches for lower electronic states (144 atoms): 288 s on one H100.", "HISS relaxation of the perfect supercell, and band edges in the primitive cell, in our DFT code (144 atoms): 34 s on one H200.", "r²SCAN in our DFT code: both charges' relaxations, the points of both curves, and the searches for lower electronic states (144 atoms): 1,175 s on 32 vCPUs (AMD EPYC 9755).", "r²SCAN relaxation of the perfect supercell, and band edges in the primitive cell, in our DFT code (144 atoms): 17 s on 32 vCPUs (AMD EPYC)."]}